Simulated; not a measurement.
{"formula": "NiIrF6", "space_group": "P-31c", "property": "Mössbauer parameters", "of": {"nucleus": "193Ir"}, "method": {"name": "r²SCAN", "program": "dft", "known_error": "These runs use the DFT code's usual PAW data, as the ground state did."}, "notes": ["The hyperfine field rests on the calculated magnetic order, leaves out its orbital and dipolar parts, which can be as large, and isn't given as a value. It has hardly been tested at this nucleus, and may be several times off.", "Spin–orbit coupling is left out, which can move the gradients at and beside Ir. In our tests it moved some heavy elements' by next to nothing, and Bi's in Bi₂Se₃ by over half.", "The gradients are those of the magnetic state, whose order, uneven filling of the orbitals or slight distortion can give a site a gradient or an asymmetry that the structure's symmetry forbids.", "The gradient at Ir depends on how its open d shell is filled, which spin–orbit coupling, left out here, can change. In our tests on four salts of Fe with nearly degenerate d orbitals, the splittings were mostly 1.6 to 3 times too large.", "The remaining notes are on the crystal's structure and ground state.", "The magnetic orders were compared without spin–orbit coupling, which is strong on Ir, and can change which is lowest.", "r²SCAN+U can choose the wrong magnetic order, or give one to a crystal that really has none."], "caution": "The crystal's structure or ground state is in some doubt; see the notes after the results.", "structure": {"cell": {"a": 4.877, "c": 9.209}, "sites": [["Ni", "2c", "1/3", "2/3", 0.25], ["Ir", "2b", 0, 0, 0], ["F", "12i", 0.0053, 0.3258, 0.124]], "relaxed_in": "r²SCAN+U (U = 2.4 eV on Ni)", "starting_structure": "a calculated one from the Alexandria database"}, "values": {"sites": {"Ir": {"isomer_shift_mm_per_s": -1.89, "quadrupole_splitting_mm_per_s": 6.54, "Vzz_1e21_V_per_m2": 42.4, "asymmetry": 0, "Vzz_axis": "along c", "contact_hyperfine_field_T": null}}}, "ground_state": {"method": "r²SCAN+U", "program": "dft", "energy_above_hull_meV_per_atom": 9, "magnetic_order": "ferromagnetic"}, "notes_on_the_results": {"notes": ["The parameters are for atoms at rest. Velocities are for the γ ray of 73 keV. They are calculated without the U, on the structure and in the magnetic order that r²SCAN+U gave. The splitting has the sign of eQVzz, for the ground level's tabulated quadrupole moment Q of +751 mb (Stone, IAEA, INDC(NDS)-0833, 2021).", "At Ir the calculation gives a contact hyperfine field of −35.8 T, counted as positive along the crystal's net spin moment.", "By Löwdin's projections in the DFT code, Ir's d orbitals hold 6.71 electrons, and dxy + dx²−y² − (dxz + dyz)/2 − dz² is +0.56, with z along the axis of Vzz. These counts move charge from anions to cations, so they compare only between sites with like neighbours, and to about 0.03 electron. A positive imbalance makes Vzz more positive, but uneven p orbitals, which aren't counted, often outweigh it.", "The isomer shift is against Ir metal, from the density at the nucleus by a straight line that is fitted to the measured shifts of 7 sites. So few sites make the known error itself unsure, and five of them are complex ions, which we calculated in salts of our own choice.", "The remaining notes are on the crystal's structure and ground state.", "The crystal lies 9 meV per atom above another structure of this formula, one built by analogy with a form of NiRhF₆, in space group R-3.", "The electrons with a U may settle in several states, and this is the lowest that a search found in this cell.", "The crystal has moments on Ir, which has no U, and in our tests on such compounds the gap in r²SCAN+U was typically a third of HSE06's.", "We don't give the band gap with spin–orbit coupling, which is in doubt."]}, "run_times": {"this_property": ["r²SCAN single point with electric field gradients (16 atoms, 256 k-points, spin-polarised): 71 s on 4 vCPUs (Intel Xeon).", "r²SCAN single point (16 atoms, 75 k-points, spin-polarised): 22 s on 4 vCPUs (AMD EPYC).", "r²SCAN single point, 2 runs (16 atoms, 256 k-points, spin-polarised): 15 to 17 s each on 16 vCPUs (AMD EPYC).", "Together these used 15 vCPU-minutes."]}}